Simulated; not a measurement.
{"formula": "W5N6", "space_group": "P6_3/mcm", "property": "optical response and colour of a metal", "method": {"name": "r²SCAN", "program": "dft", "known_error": "In our tests on 21 metals, its reflectance near 633 nm missed the measured one by 4 percentage points in the median, but by 19 to 28 in copper, TiN and AuAl₂, and in an earlier test by 38 in VN."}, "notes": ["The spectrum is that of independent particles, without local fields or spin–orbit coupling. The free electrons' damping isn't calculated, but taken as 0.1 eV. The transitions between bands are smeared by 0.1 eV, and their lifetimes, which would smooth peaks and dips, are left out.", "A reflectance is a flat surface's at normal incidence, and the colour is that of its mirror reflection in daylight. They and ε are means over polarisations. The film is free-standing and has that mean ε, and the sunlight is AM1.5G. The sphere is far smaller than the wavelength, and a value for a range is a mean over photon energy.", "The lowest plasmon is taken as the first energy at which ε₁ rises through zero with an ε₂ under 2, or under 5 if that zero is sharp. The strongest peak of energy loss can lie far higher. Over 8 eV ε₁ often grazes zero, so the plasmon can be many eV wide, and another zero could have counted. Its energy hasn't been tested against measurement."], "structure": {"cell": {"a": 4.876, "c": 11.231}, "sites": [["W", "2a", 0, 0, 0.25], ["W", "4c", "1/3", "2/3", 0.25], ["W", "4d", "1/3", "2/3", 0], ["N", "12k", 0.3331, 0, 0.1311]], "relaxed_in": "r²SCAN", "starting_structure": "a calculated one from the Open Quantum Materials Database"}, "values": {"unscreened_plasma_energy_of_free_electrons_eV": 1.74, "polarisation_of_plasmon_and_onset": "none, as they are those of the mean ε", "lowest_plasmon_eV": 17.4, "interband_onset_eV": null, "reflectance_percent": {"450 nm": 45, "550 nm": 48, "633 nm": 48, "650 nm": 48}, "permittivity_at_633_nm": {"ε1": 12, "ε2": 19}, "interband_ε2": {"0.5 eV": 22, "0.75 eV": 14, "1 eV": 14, "1.25 eV": 17, "1.5 eV": 19, "2 eV": 18, "3 eV": 9.2, "5 eV": 11}, "colour_CIELAB": {"L*": 75, "a*": -1, "b*": 4, "C*": 4}, "sunlight_absorbed_by_an_opaque_piece_percent": 53, "daylight_through_a_10_nm_film_percent": 24, "width_of_hyperbolic_range_eV": 0.0, "absorption_of_a_small_sphere_in_water_um2_per_um3": {"400 to 700 nm": 12, "700 to 1350 nm": 3.0}, "mean_interband_ε2_from_800_to_2500_nm": 16}, "ground_state": {"method": "r²SCAN", "program": "dft", "energy_above_hull_meV_per_atom": 10, "magnetic_order": "none"}, "notes_on_the_results": {"notes": ["The free electrons' plasma energy is 1.74 eV (1.7 across c and 1.8 along c). The mean ε₁ first rises through zero at 0.42 eV, but with an ε₂ of 32 that is too damped to count as a plasmon. The lowest zero that is sharp, or has little loss, is the plasmon at 17.40 eV.", "Up to 8 eV, the mean ε₂ of the transitions between bands has local peaks of 19 at 1.7 eV and 14 at 5.6 eV. It is already over 1 at 0.3 eV, the lowest energy that is looked at, so no onset is given. A clear window, in which it stays under 1 just above the plasmon, is looked for only where the plasmon lies under 5 eV.", "At 633 nm, depending on the polarisation, it reflects 50% across c and 44% along c, a contrast of 7 points by the unrounded values.", "Between 0.5 and 5 eV, a small sphere of it in water absorbs with its most prominent peak at 2.91 eV, where its cross-section for each volume is 20 μm² per μm³ and ε is 1.2 + 10i for the polarisation that absorbs most. By 5 eV that cross-section has risen further, to 26. The sphere's plasmon needs ε₁ near −3.5 and a small ε₂.", "From 5.88 eV to 6.08 eV, ε₁ is negative for one polarisation and positive for another, and that is the widest of several such stretches. But to count as hyperbolic it has to be larger in size than ε₂ in both, and no such range is 0.05 eV wide. Within that stretch it comes nearest at 5.92 eV, where ε is −0.17 + 12i across c and 5.2 + 13i along c."]}, "run_times": {"this_property": ["r²SCAN single point with independent-particle optics (22 atoms, 324 k-points, 127 empty bands): 55 min on 16 vCPUs (AMD EPYC)."]}}